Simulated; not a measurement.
{"formula": "NaTl2MoF6", "space_group": "Fm-3m", "property": "electronic permittivity and Born charges", "method": {"name": "HSE06 perturbation theory, with the ions held, on the structure from r²SCAN+U (U = 2.7 eV on Mo), in its magnetic order", "program": "dft", "known_error": "In our tests of HSE06 on 15 magnetic insulators, beside four in which it gave no value or didn't finish, the electronic permittivity was typically 6% from the measured one, and no crystal's mean error was much over 10%, except in two compounds of Eu, whose values were 20 and 51% too high, but no tested crystal had a moment on a 4d or 5d metal."}, "notes": ["The indices and the reflectance, at normal incidence, hold well below the gap and above the vibrations, and the polarisability is by Clausius and Mossotti's relation.", "Tensors have x along a and y in the plane of a and b, and a Born tensor is that of the atom at its site's listed position, with a row for each direction of the field.", "The structure's stability wasn't tested in HSE06.", "The values leave out spin–orbit coupling.", "The remaining notes are on the crystal's structure and ground state.", "The gap in r²SCAN+U may be too narrow, but a U on Mo or W can also open a gap in a crystal that is really a metal.", "r²SCAN+U can choose the wrong magnetic order, or give one to a crystal that really has none."], "caution": "The crystal's structure or ground state is in some doubt; see the notes after the results.", "values": {"electronic_permittivity": 2.85, "refractive_index": 1.69, "principal_refractive_indices": [1.687, 1.687, 1.687], "birefringence": 0.0, "reflectance_below_the_gap": 0.065, "electronic_polarisability_Å3_per_formula_unit": 14.5, "electronic_permittivity_tensor": [[2.85, 0, 0], [0, 2.85, 0], [0, 0, 2.85]], "born_charges_e": [{"site": "Na", "mean": 1.27}, {"site": "Tl", "mean": 1.74}, {"site": "Mo", "mean": 3.04}, {"site": "F", "mean": -1.3, "tensor": [[-1.61, 0, 0], [0, -1.14, 0], [0, 0, -1.14]]}]}, "structure": {"cell": {"a": 8.615}, "sites": [["Na", "4a", 0, 0, 0], ["Tl", "8c", 0.25, 0.25, 0.25], ["Mo", "4b", 0.5, 0.5, 0.5], ["F", "24e", 0.2605, 0, 0]], "relaxed_in": "r²SCAN+U (U = 2.7 eV on Mo)", "starting_structure": "a measured one from the Crystallography Open Database"}, "ground_state": {"method": "r²SCAN+U", "program": "dft", "energy_above_hull_meV_per_atom": 0, "magnetic_order": "ferromagnetic", "kind_of_order_is_decided_in_this_method": false}, "notes_on_the_results": {"notes": ["The remaining notes are on the crystal's structure and ground state.", "The magnetic order is undecided, since the lowest states are too close to rank with confidence."]}, "run_times": {"this_property": ["HSE06 single point (10 atoms, 16 k-points, spin-polarised): 12 s on 16 vCPUs (Intel Xeon).", "HSE06 DFPT permittivity and Born charges with their ground state (10 atoms, 16 k-points, further k-points of its own for the field's response, spin-polarised): 77 s on 16 vCPUs (AMD EPYC).", "Together these used 24 vCPU-minutes."]}}